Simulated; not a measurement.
{"formula": "SrAuGe", "space_group": "P6_3/mmc", "property": "optical response and colour of a metal", "method": {"name": "r²SCAN", "program": "dft", "known_error": "In our tests on 21 metals, its reflectance near 633 nm missed the measured one by 4 percentage points in the median, but by 19 to 28 in copper, TiN and AuAl₂, and in an earlier test by 38 in VN."}, "notes": ["The spectrum is that of independent particles, without local fields or spin–orbit coupling. The free electrons' damping isn't calculated, but taken as 0.1 eV. The transitions between bands are smeared by 0.1 eV, and their lifetimes, which would smooth peaks and dips, are left out.", "A reflectance is a flat surface's at normal incidence, and the colour is that of its mirror reflection in daylight. They and ε are means over polarisations. The film is free-standing and has that mean ε, and the sunlight is AM1.5G. The sphere is far smaller than the wavelength, and a value for a range is a mean over photon energy. The dip is the lowest clear local minimum from 390 to 750 nm, and its place is only rough.", "r²SCAN puts the filled d bands of Au too high, so any transitions from them begin too low, in a true metal by some tenths of an eV. These are the figures of the magnetic order that is given, and can change much with that order. The plasma energy and colour can be far off if the moments are false.", "The lowest plasmon is taken as the first energy at which ε₁ rises through zero with an ε₂ under 2, or under 5 if that zero is sharp. The strongest peak of energy loss can lie far higher."], "caution": "The crystal's structure or ground state is in some doubt; see the notes after the results.", "structure": {"cell": {"a": 4.403, "c": 9.099}, "sites": [["Sr", "2a", 0, 0, 0], ["Au", "2c", "1/3", "2/3", 0.25], ["Ge", "2d", "1/3", "2/3", 0.75]], "relaxed_in": "r²SCAN", "starting_structure": "a calculated one from the Alexandria database"}, "values": {"unscreened_plasma_energy_of_free_electrons_eV": 4.53, "least_unscreened_plasma_energy_over_polarisations_eV": 2.13, "polarisation_of_plasmon_and_onset": "across c", "lowest_plasmon_eV": 3.18, "interband_onset_eV": null, "width_of_clear_window_above_plasmon_eV": 0.0, "reflectance_percent": {"450 nm": 57, "550 nm": 53, "633 nm": 54, "650 nm": 55}, "permittivity_at_633_nm": {"ε1": -6.3, "ε2": 14}, "dip_in_reflectance": {"wavelength_nm": 580, "reflectance_percent": 50}, "interband_ε2": {"0.5 eV": 6.9, "0.75 eV": 2.6, "1 eV": 3.2, "1.25 eV": 13, "1.5 eV": 25, "2 eV": 12, "3 eV": 3.2, "5 eV": 5.8}, "plasmonic_quality_−ε1/ε2_at_633_nm": 0.46, "colour_CIELAB": {"L*": 78, "a*": -2, "b*": -3, "C*": 3}, "sunlight_absorbed_by_an_opaque_piece_percent": 48, "daylight_through_a_10_nm_film_percent": 36, "width_of_hyperbolic_range_eV": 0.24, "absorption_of_a_small_sphere_in_water_um2_per_um3": {"400 to 700 nm": 32, "700 to 1350 nm": 6.1}, "mean_interband_ε2_from_800_to_2500_nm": 9.6}, "ground_state": {"method": "r²SCAN", "program": "dft", "energy_above_hull_meV_per_atom": 12, "magnetic_order": "ferromagnetic"}, "notes_on_the_results": {"notes": ["The free electrons' plasma energy is 4.53 eV (5.3 across c and 2.1 along c). The plasmon is given for light polarised across c, where the crystal conducts best. That polarisation's ε₁ first rises through zero at 1.06 eV, but with an ε₂ of 9.1 that is too damped to count as a plasmon. The lowest zero that is sharp, or has little loss, is the plasmon at 3.18 eV. By axis, the lowest plasmons are: 3.18 eV (a zero at 1.06 eV is too damped) across c and none under 8 eV (a zero at 0.65 eV is too damped) along c.", "Up to 8 eV, the mean ε₂ of the transitions between bands has local peaks of 24 at 1.5 eV and 7.5 at 3.9 eV. For light polarised across c, the ε₂ of the transitions between bands is already over 1 at 0.3 eV, the lowest energy that is looked at, so no onset is given. It is over 1 at the plasmon, so no clear window, in which it would stay under 1, opens there.", "At 633 nm, by axis, ε is −11 + 17i across c and 4.1 + 6.6i along c. Depending on the polarisation, it reflects 67% across c and 29% along c, a contrast of 38 points.", "Between 0.5 and 5 eV, a small sphere of it in water absorbs with its most prominent peak at 2.97 eV, where its cross-section for each volume is 97 μm² per μm³ and ε is −3.1 + 2.3i for the polarisation that absorbs most. The sphere's plasmon needs ε₁ near −3.5 and a small ε₂.", "From 0.74 eV to 0.98 eV the crystal is hyperbolic: ε₁ is negative for one polarisation and positive for another, and in both larger in size than ε₂. The loss matters least at 0.86 eV, where ε is −21 + 7.3i across c and 5.5 + 2.0i along c. Its lower end is set by the positive ε₁, and just beyond it ε is 2.6 + 2.6i along c. Its upper end is set by the negative ε₁, and just beyond it ε is −6.5 + 6.9i across c.", "The remaining notes are on the crystal's structure and ground state.", "The crystal lies 12 meV per atom above another structure of this formula, one from our own calculations in space group Imm2.", "DFT often gives a metal weak moments that the real one lacks, so this one's may not be real."]}, "run_times": {"this_property": ["r²SCAN single point with independent-particle optics (6 atoms, 726 k-points, 97 bands, k·p interpolation between the k-points, spin-polarised): 3.8 min on 4 vCPUs (Intel Xeon)."]}}